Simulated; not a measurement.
{"formula": "Al2O3", "space_group": "Cmc2_1", "property": "effective masses", "method": {"name": "r²SCAN without spin–orbit coupling or phonons, as the bare bands' conductivity masses, averaged over each edge's carriers at 300 K", "program": "The DFT code and BoltzTraP2 26.3.1", "known_error": "We have no test on bands as narrow as its holes', whose masses depend strongly on the functional, and whose real carriers often hop as small polarons, while in our tests the electrons' masses of 12 semiconductors were 8% off HSE06's."}, "notes": ["A carrier's mass is the harmonic mean over directions.", "The distance to the next band is the least at one k-point, among the states within 0.1 eV of the edge.", "The remaining notes are on the crystal's structure and ground state.", "The gap in r²SCAN is typically 20 to 30% too narrow, by our tests."], "structure": {"cell": {"a": 9.671, "b": 5.511, "c": 4.93}, "sites": [["Al", "8b", 0.1681, 0.1606, 0], ["O", "4a", 0, 0.2188, 0.0574], ["O", "8b", 0.2211, 0.1198, 0.6559]], "relaxed_in": "r²SCAN", "starting_structure": "a calculated one from the Alexandria database"}, "values": {"electron_mass_mₑ": 0.46, "electron_masses_by_direction_mₑ": {"along c": 0.43, "along b": 0.46, "along a": 0.5}, "electron_density_of_states_mass_mₑ": 0.46, "effective_density_of_conduction_states_at_300_K_per_cm3": 7.7e+18, "conduction_bottom_at": "Γ", "distance_to_the_next_conduction_band_eV": 4.31, "hole_mass_mₑ": 5.1, "hole_masses_by_direction_mₑ": {"along a": 3.4, "along b": 5.8, "along c": 8.5}, "hole_density_of_states_mass_mₑ": 11, "effective_density_of_valence_states_at_300_K_per_cm3": 9.6e+20, "valence_top_at": "Γ", "distance_to_the_next_valence_band_eV": 0.0}, "ground_state": {"method": "r²SCAN", "program": "dft", "energy_above_hull_meV_per_atom": 98, "magnetic_order": "none"}, "notes_on_the_results": {"notes": ["The remaining notes are on the crystal's structure and ground state.", "The crystal lies 98 meV per atom above another structure of this formula, a measured one (COD 2300448) in space group R-3c."]}, "run_times": {"this_property": ["r²SCAN single point with band energies, 3 runs (10 atoms, 72 k-points): from 6 s (bands at 1 k-point) to 11 s (bands at 72 k-points) on 4 vCPUs (AMD EPYC), summing to 26 s.", "r²SCAN single point with band energies, 4 runs (10 atoms, 72 k-points): from 6 s (bands at 193 k-points) to 11 s (bands at 320 k-points) on 16 vCPUs, summing to 32 s.", "BoltzTraP2, band interpolation and Boltzmann transport (10 atoms, 5 bands, 546 irreducible k-points): 21 s on 4 vCPUs (Intel Xeon).", "Together these used 12 vCPU-minutes."]}}